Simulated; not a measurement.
{"formula": "BeGeAsP", "space_group": "Cc", "property": "second-order optical susceptibility", "method": {"name": "r²SCAN perturbation theory to third order, for the electrons at low frequency with the ions held", "program": "The DFT code, with our own scripts for the figures over directions", "known_error": "In our tests on CdTe, ZnGeP₂, GaAs and ZnO, whose gaps in r²SCAN are under 1.5 eV, the largest entries were 1.2, 1.2, 1.35 and 3.2 times those measured with infrared light (ZnO's by Zu et al., arXiv:2304.14532), and a smaller entry was far rougher."}, "notes": ["The response has local fields but no excitons, and keeps r²SCAN's own gap, which is about 1.0 eV on its k-mesh, though a mesh can miss the band edges.", "d is half of χ⁽²⁾, in Voigt's notation with x along a, y along b and z normal to both. Symmetry, and Kleinman's at low frequency, gives the entries that aren't listed, and all change sign in the inverted crystal.", "A powder's d is Kurtz and Perry's root mean square over orientations, which ignores phase matching. The largest d is a size, without its sign."], "structure": {"cell": {"a": 7.485, "b": 7.485, "c": 6.491, "beta": 125.17}, "sites": [["Be", "4a", 0, 0.1336, 0], ["Ge", "4a", 0.0134, 0.3802, 0.5], ["As", "4a", 0.1179, 0.1106, 0.7502], ["P", "4a", 0.1448, 0.3625, 0.2499]], "relaxed_in": "r²SCAN", "starting_structure": "a calculated one from the Open Quantum Materials Database"}, "values": {"powder_d_pm_per_V": 34.1, "largest_d_with_pump_and_harmonic_polarised_alike_pm_per_V": 58.3, "light_polarised_for_that_d": "at θ = 59° from z and φ = 180° from x", "d_pm_per_V": {"d31": -39.1, "d32": 39.0, "d11": 19.6, "d12": -2.56, "d13": 2.27, "d33": 0.3}, "refractive_indices_for_light_polarised": {"at θ = 41° from z and φ = 0° from x": 3.18, "along b": 3.224, "at θ = 49° from z and φ = 180° from x": 3.252}, "miller_ratio_pm_per_V": 0.042}, "ground_state": {"method": "r²SCAN", "program": "dft", "energy_above_hull_meV_per_atom": 3, "magnetic_order": "none"}, "notes_on_the_results": {"notes": ["Miller's ratio is the powder's d over the cube of the mean linear susceptibility. The run bounds its own numerical error at 0.06 pm/V in an entry of d.", "The remaining notes are on the crystal's structure and ground state.", "At its size, the gap in r²SCAN is typically 20 to 40% too narrow, by our tests, and can be under half the real one."]}, "run_times": {"this_property": ["r²SCAN DFPT Raman tensors and χ⁽²⁾ with their ground state (8 atoms, 100 k-points, 800-point k-mesh for the density and further k-points of its own for the field's response): 7.2 min on 16 vCPUs (AMD EPYC)."]}}